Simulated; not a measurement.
{"formula": "ZrP", "space_group": "P6_3/mmc", "property": "dilute substitutional solute", "of": {"solute": "Mn"}, "method": {"name": "r²SCAN supercell, relaxed in a fixed cell and corrected for its strain", "program": "dft", "known_error": "In pure non-magnetic metals, plain r²SCAN missed 22 measured heats of solution by 0.13 eV on average and up to 0.5, 32 changes of volume by 0.6 Å³ and up to 3.8, with transition metals' the worst, and 18 bindings with a vacancy by 0.07 eV and up to 0.2, and all three heats at saturation were 0.3 to 0.7 eV too high; no compound was checked."}, "notes": ["One atom of Mn took the place of one of Zr or P in a supercell of 56 atoms that repeats every 9.8 Å, and the atoms were relaxed in the fixed cell. Each of three unlike sites was calculated.", "An element's sites are numbered in the order in which the structure lists them."], "caution": "The crystal's structure or ground state is in some doubt; see the notes after the results.", "structure": {"cell": {"a": 3.71, "c": 12.558}, "sites": [["Zr", "4f", "1/3", "2/3", 0.616], ["P", "2a", 0, 0, 0], ["P", "2c", "1/3", "2/3", 0.25]], "relaxed_in": "r²SCAN", "starting_structure": "a calculated one from the Materials Project"}, "values": {"replaces": "Zr", "heat_of_solution_from_its_element_eV": -0.51, "chemical_potential_of_the_replaced_atom_for_that_heat_from_its_element_eV": -2.98, "heat_of_solution_at_saturation_eV": 0.47, "change_of_volume_Å3_per_solute_atom": -1.9, "solute_moment_μB": 4.1}, "ground_state": {"method": "r²SCAN", "program": "dft", "energy_above_hull_meV_per_atom": 0, "magnetic_order": "none"}, "notes_on_the_results": {"notes": ["Its heat of solution on Zr is −0.51 eV, counted from antiferromagnetic δ-Mn (space group Im-3m, lower in r²SCAN than its usual form), so dissolving it gives off heat. That is for the growth of the host that favours the solute most, with a chemical potential, counted from the element at 0 K, of −2.98 eV for Zr, in equilibrium with solid ZrP₂ from the Materials Project. The heat would be 2.53 eV on P2 and 2.85 eV on P1, in the growth that favours each. So those differences needn't be site preferences. The Mn prefers the site of Zr to that of P2 by 5.31 eV where the host is grown poorest in Zr, and the site of Zr to that of P2 by 0.77 eV where it is poorest in P. At saturation the heat on Zr is 0.47 eV, with chemical potentials, counted from the elements at 0 K, of −0.54 eV for Mn and −2.54 eV for Zr, in equilibrium with solid MnP from the Materials Project. The higher the heat at saturation, the less dissolves.", "With the Mn on Zr, relaxing moves the nearest atoms: 6 P by 0.03 Å inwards on average. The Mn ends 0.14 Å off the site, and as nearest neighbours has 6 P at 2.60 to 2.64 Å. By the cell's stress and the host's bulk modulus, each atom of Mn would shrink the crystal by 1.9 Å³, or 10% of a mean atom's volume. The Mn has a moment of 4.07 μB. A real solute's may fluctuate or be screened, which this calculation can't show, and its size and heat depend on it. The cell has a net moment of 4.53 μB, along the solute's.", "On P2 the Mn would change the volume by +6.4 Å³, has a moment of 4.06 μB, and has 6 Zr at 2.84 Å. On P1 it would change the volume by +5.1 Å³, has a moment of 3.63 μB, and has 6 Zr at 2.67 Å.", "No site between the atoms was calculated. Each cell was relaxed again after the Mn had been pushed 0.3 Å off its place, so that no symmetry could hold it. That gained no more than 0.02 eV. A lower form may still have been missed. Zero-point motion and the entropy of vibrations are left out.", "The remaining notes are on the crystal's structure and ground state.", "Learned potentials relaxed some other structures of this formula and put them higher, and DFT didn't calculate them, so one may still be lower."]}, "run_times": {"this_property": ["Choice of a supercell: 2 s on 16 vCPUs (AMD EPYC).", "r²SCAN single point, 3 runs (8 atoms, 1,260 k-points): 18 to 19 s each on 4 vCPUs (AMD EPYC), summing to 55 s.", "r²SCAN single point, 6 runs (56 atoms, spin-polarised): from 46 s (3×3×3 k-mesh) to 2.7 min (180 k-points) on 16 vCPUs (AMD EPYC), summing to 9.5 min.", "r²SCAN relaxation in a fixed cell, 12 runs (56 atoms, 3×3×3 k-mesh): from 17 s (4 steps) to 3.3 min (spin-polarised, 5 steps) on 16 vCPUs (AMD EPYC), summing to 16 min.", "Together these used 6.9 vCPU-hours.", "Its runs, timed or not, include those on the perfect crystal, but not any shared ones behind its elements' energies and its competing phases."]}}